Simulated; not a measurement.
{"defect": "P in place of Si", "place": "1.5 Å into the amorphous SiO₂ from interface 2, Si(001) under SiO₂", "stack": "SiO₂ on Si(001) (model 3)", "series": ["an impurity on one Si site of amorphous SiO₂ (at atom Si120) in a stack of SiO₂ on Si(001) (model 3), by its element"], "model": "The clean cell has 208 atoms and is 10.9 × 10.9 Å in the plane. It repeats 18 Å of Si and 12 Å of amorphous SiO₂, with no vacuum. In the plane the Si has r²SCAN's lattice constant (a = 5.444 Å). The film is one small, fully bonded network of about 2.2 g/cm³, which stands in for the glass. The channel's atoms with one, two and three bonds to O number 2, 5 and 2 at interface 1, and 2, 5 and 0 at interface 2. The cell is one of 48 networks that were annealed by switching bonds under a model of springs, with six H atoms on chosen sorts of site. The learned potential PET-MAD relaxed the lowest, and r²SCAN chose among eight for a low energy, a clean gap, a small field in the channel and a usual density. The cell was aged until 47 anneals and pushes with PET-MAD proposed nothing that r²SCAN put 0.01 eV lower. r²SCAN then relaxed its atoms and its period. A real interface has many local structures, and this is only one. The disorder of so small a cell leaves a built-in field of about 0.5 V/nm in the film, in HSE06, which shifts its levels with depth.", "method": "Plane-wave PAW DFT in our DFT code, with waves that fade out about a cutoff of 510 eV and end at 561, the one k-point (¼, ¼, ¼) and 0.01 eV of Gaussian smearing. The meta-GGA r²SCAN and the screened hybrid HSE06 each relaxed all the atoms, at a fixed lattice. The learned potential PET-MAD, which knows no charge, relaxed 48 starts near this site and proposed 16 forms. Rough neutral single points, and then the relaxed states' orbitals, suggested which charges could be stable with the Fermi level between about -1.6 and 2.7 eV on HSE06's scale below. No charge past ±4 was tried, nor past ±2 in a cell that differs from the clean one only by an O atom or an added H. r²SCAN relaxed the likeliest forms, and some that were built by rule, with the charge +1, 0 or −1. In each charge that it held, it also relaxed any new form among the lowest two that another learned potential found from those forms and 32 or more distortions. That search had two rounds, whose starts and forms are counted together, repeats included. The second had more and other distortions, and handed up to twice as many forms to r²SCAN. HSE06 relaxed the lowest of them and further starts, with the charge +1, 0 or −1. Each charge's lowest state was then solved again, in every functional, with a free spin and a search for lower electronic states. A charge counts only if it stays at the defect. Its periodic images are removed by this study's own solution of Komsa and Pasquarello's model, with a Gaussian charge and a fitted dipole between layers of calculated permittivity, lined up at the far atoms. As a check, HSE06 relaxed each state again in a cell of twice the area, without that search. A layer's band edges are calculated apart, in the same functional on a k-mesh, and lined up by the potential at its inner atoms. They are the bulk material's, and lack a thin layer's confinement, though a monolayer's are those of the lone sheet. A crystal's have r²SCAN's shift from spin–orbit coupling, which nothing else has, and a glass's lie in the tails of its bands. No energy has vibrations or temperature.", "known_errors": "Against 10 measured levels of dangling bonds at Si and SiC under SiO₂, HSE06 was 0.58 eV off on average (28% of the gap). That failed our check, as it did no better between like cases than predicting no change. On Si its +1/0 levels were on average 0.31 eV too low (28%), and its 0/−1 levels 0.13 eV too high (12%). On SiC those of a C adatom over a second-layer C, which may not be the measured centre, were 2.01 eV too high (62%). Against 46 measured levels of main-group defects in bulk crystals, placed in the middle of such stacks' channels, HSE06 gave a value for 43, and was 0.13 eV off on average (7% of the gap). That missed our marks, but beat predicting no change between like cases. Against 24 measured levels of transition metals placed likewise, HSE06 was 0.18 eV off on average (13% of the gap). That passed our check. Against 9 measured levels in insulators, which are less surely assigned, HSE06 gave a value for 7, and was 0.54 eV off on average (8% of the insulator's calculated gap), mostly too low. That missed our marks, but beat predicting no change between like cases. Against 36 measured valence offsets at insulators, HSE06 was 0.73 eV off on average (36% of their size), mostly too low. That missed our marks, but beat predicting no change between like cases. HSE06's isotropic hyperfine couplings were a median of 22% from 9 measured ones. That missed our marks, but beat predicting no change between like cases. This stack's HSE06 barrier for holes from Si into amorphous SiO₂, as a mean over its interfaces, is 0.69 eV (15%) under the median of 4 laboratories' measurements. This stack's HSE06 barrier for electrons from the valence edge of Si into amorphous SiO₂, as a mean over its interfaces, is 0.55 eV (13%) under the median of 2 laboratories' measurements. A 4×4 k-mesh moved r²SCAN's formation energies of seven defects by up to 0.03 eV (about 1%) in a stack on Si that is 12 Å wide, and a Si vacancy's by 0.18 eV (about 5%) in one of 11 Å. The search for forms had one round unless the method says two, and it can miss a lower one, above all in a glass. After one round, a harder search put some charge over 0.1 eV lower in r²SCAN in 18 of 70 random defects, by 0.55 eV on average (19% of those formation energies) and up to 1.3. After two, a third round did so in 8 of 50 others, by 0.47 eV on average (23% of those formation energies) and up to 1.0. A state with fewer than two unpaired electrons had our DFT code's light search for lower electronic states, and its standard one lowered none of 180 such states. In 139 defects, VASP's r²SCAN levels on the same structures differed by 0.02 eV on average (0.8% of the first layer's HSE06 gap).", "notes": ["In HSE06 these atoms have left their sites in the clean stack, by up to 3.2 Å: in charge 0 and −1, O155. The energies and levels of such a charge include that rearrangement.", "A cell of twice the area moves HSE06's energy of charge −1 by +0.17 eV, so the values aren't converged to better than that.", "The defect may have further levels in its own layer's wider gap, since a charge whose orbital lies in the bands of Si can't be kept on it here.", "At a level outside the gap of Si, one of the two charges would in time give its carrier to those bands. It stays at the defect here, since this thin cell's gap is wider or its own atoms hold it."], "conventions": "Edges, levels and orbitals count from each functional's own valence edge of Si, where that layer comes nearest to the defect. A formation energy has the Fermi level there, and exchanges atoms with black P and Si. A solid element has its r²SCAN structure, a dense k-mesh, and no spin unless it's Cr, Mn, Fe, Co or Ni. Atoms keep their numbers in the clean stack. The near atoms' places count from the defect's centre, with z across the layers. Each is at its periodic image nearest that, so a bond may cross the cell's edge. An IAO charge is an atom's charge in our DFT code's intrinsic atomic orbitals. A distortion includes any shift of whole layers against each other, which so small a cell can exaggerate.", "the_site_in_the_clean_stack_in_HSE06": {"atoms": [{"atom": "Si120", "bonds_angstrom": ["O 1.610", "O 1.619", "O 1.620", "O 1.626"], "bond_angles_degrees": [105.9, 108.1, 110.3, 110.3, 111.0, 111.3], "iao_charge": 1.83}]}, "band_edges_eV": {"HSE06": {"Si": {"valence": 0.0, "conduction": 1.13}, "amorphous SiO₂": {"valence": -4.05, "conduction": 3.42}}, "HISS": {"Si": {"valence": 0.0, "conduction": 1.41}, "amorphous SiO₂": {"valence": -4.55, "conduction": 3.99}}, "TASK": {"Si": {"valence": 0.0, "conduction": 1.0}, "amorphous SiO₂": {"valence": -3.82, "conduction": 4.68}}, "r²SCAN": {"Si": {"valence": 0.0, "conduction": 0.76}, "amorphous SiO₂": {"valence": -3.46, "conduction": 2.9}}, "G₀W₀ from HSE06, in the bulk crystal, on HSE06's scale, with no like correction to the defect's levels": {"known_error": "G₀W₀'s edges aren't shown to be better than the hybrids'. It has no vertex terms or vibrations, its gap of Si is 1.41 eV, or 26% over the 1.12 measured at room temperature, and a start from r²SCAN made seven crystals' gaps 6 to 15% narrower.", "Si": {"valence": -0.55, "conduction": 0.86}}}, "lowest held charges as the Fermi level rises through the gap of Si": {"HSE06": ["+1"], "HISS": ["+1"], "TASK": ["+1"], "r²SCAN": ["+1"]}, "charge_transition_levels": [{"charges": "+1/0", "eV": {"HSE06": 1.53, "HISS": 1.83, "TASK": 1.55, "r²SCAN": 1.12}, "against Si": {"over the conduction edge": ["HSE06", "HISS", "TASK", "r²SCAN"]}, "in_HSE06": {"both_charges_can_be_the_lowest": false, "mass_weighted_distortion_angstrom_root_u": 14.7, "note": "The two charges differ in their bonds, so the distortion and any relaxation energy include that rebonding, which may have a barrier.", "from the edges of Si, eV": {"over_valence": 1.53, "under_conduction": -0.41}, "from the edges of amorphous SiO₂, eV": {"over_valence": 5.59, "under_conduction": 1.88}, "at the fixed atoms of charge 0": {"vertical_level_eV": 0.23, "relaxation_energy_eV": 1.3}, "eV in a cell of twice the area": 1.65}}, {"charges": "+1/−1", "eV": {"HSE06": 1.48, "HISS": 1.81, "TASK": 1.5, "r²SCAN": 1.14}, "against Si": {"over the conduction edge": ["HSE06", "HISS", "TASK", "r²SCAN"]}, "in_HSE06": {"both_charges_can_be_the_lowest": true, "mass_weighted_distortion_angstrom_root_u": 15.5, "note": "The two charges differ in their bonds, so the distortion and any relaxation energy include that rebonding, which may have a barrier.", "from the edges of Si, eV": {"over_valence": 1.48, "under_conduction": -0.35}, "from the edges of amorphous SiO₂, eV": {"over_valence": 5.53, "under_conduction": 1.94}, "eV in a cell of twice the area": 1.56}}, {"charges": "0/−1", "eV": {"HSE06": 1.42, "HISS": 1.8, "TASK": 1.44, "r²SCAN": 1.15}, "against Si": {"over the conduction edge": ["HSE06", "HISS", "TASK", "r²SCAN"]}, "in_HSE06": {"both_charges_can_be_the_lowest": false, "mass_weighted_distortion_angstrom_root_u": 3.5, "from the edges of Si, eV": {"over_valence": 1.42, "under_conduction": -0.3}, "from the edges of amorphous SiO₂, eV": {"over_valence": 5.48, "under_conduction": 1.99}, "at the fixed atoms of charge −1": {"vertical_level_eV": 0.9, "relaxation_energy_eV": 0.53}, "eV in a cell of twice the area": 1.46}}], "U = E(q+1) + E(q−1) − 2E(q), in eV, by q": {"0": {"HSE06": -0.11, "HISS": -0.03, "TASK": -0.11, "r²SCAN": 0.04}}, "charge_states": [{"charge": "+1", "formation_energy_eV": {"HSE06": 2.81, "HISS": 2.74, "r²SCAN": 3.26}, "in_HSE06": {"net_spin_moment_mu_B": 0, "atoms": [{"atom": "P209", "bonds_angstrom": {"O155": 1.522, "O161": 1.528, "O170": 1.534, "O202": 1.544}, "bond_angles_degrees": [107.5, 108.6, 109.1, 109.5, 109.8, 112.3], "iao_charge": 2.24}], "new_bonds_angstrom": {"O155–P209": 1.52, "O161–P209": 1.53, "O170–P209": 1.53, "O202–P209": 1.54}, "largest_move_of_a_host_atom_angstrom": {"within 5 Å": 0.16, "beyond": 0.12}, "included_correction_for_periodic_images_eV": 0.1, "near_atoms_angstrom": {"P209": [0.1, 0.03, 0.0], "O161": [-0.89, -0.85, 0.76], "O202": [-0.65, 1.16, -0.74], "O170": [0.85, -0.85, -1.02], "O155": [1.12, 0.68, 0.93], "Si133": [-1.43, 2.62, -0.51], "Si140": [0.82, -1.5, -2.59], "Si4": [-1.57, -1.61, 2.16], "Si5": [1.73, 1.53, 2.29], "O187": [-1.6, 2.89, 1.06], "O143": [-0.62, -2.22, -2.69], "O163": [1.1, -0.2, -3.5], "O178": [-2.83, 2.39, -1.26], "O181": [-0.61, 3.87, -1.11], "O205": [-2.66, -2.71, 1.61], "O185": [3.86, -1.33, 0.63], "O151": [-2.82, -2.73, -1.46]}}, "change of HSE06's formation energy in a cell of twice the area, eV": 0.01, "higher_forms_without_the_electronic_search": {"r²SCAN": [{"eV_higher": 0.72, "net_spin_moment_mu_B": 0, "new_bonds_angstrom": {"Si4–O155": 1.7, "Si15–O161": 1.65, "O155–P209": 1.6, "O170–P209": 1.58, "O202–P209": 1.59}, "broken_bonds_angstrom": {"Si4–Si15": 3.09, "Si5–O155": 3.91}}, {"eV_higher": 0.92, "net_spin_moment_mu_B": 0, "new_bonds_angstrom": {"Si15–O161": 1.67, "O155–P209": 1.57, "O170–P209": 1.58, "O202–P209": 1.58}, "broken_bonds_angstrom": {"Si4–Si15": 3.09}}, {"eV_higher": 0.97, "net_spin_moment_mu_B": 0, "new_bonds_angstrom": {"Si4–O202": 1.72, "Si15–O161": 1.66, "Si133–P209": 2.41, "O155–P209": 1.55, "O170–P209": 1.57, "O202–P209": 1.56}, "broken_bonds_angstrom": {"Si4–Si15": 3.07, "Si133–O202": 3.11}}, {"eV_higher": 2.75, "net_spin_moment_mu_B": 0, "new_bonds_angstrom": {"O155–P209": 1.58, "O161–P209": 1.59, "O170–P209": 1.64, "O187–P209": 1.87, "O202–P209": 1.62}, "broken_bonds_angstrom": {"Si2–O187": 3.34}}]}}, {"charge": "0", "formation_energy_eV": {"HSE06": 4.34, "HISS": 4.57, "r²SCAN": 4.38}, "in_HSE06": {"net_spin_moment_mu_B": 1, "atoms": [{"atom": "P209", "bonds_angstrom": {"O170": 1.607, "O202": 1.631, "O155": 1.636}, "bond_angles_degrees": [98.4, 102.3, 103.7], "iao_charge": 1.35}, {"atom": "Si5", "bonds_angstrom": {"O184": 1.659, "Si13": 2.34, "Si14": 2.355}, "bond_angles_degrees": [105.7, 109.0, 109.6], "iao_charge": 0.5, "iao_charge_in_the_clean_stack": 1.07}, {"atom": "Si4", "bonds_angstrom": {"O161": 1.608, "O205": 1.625, "O155": 1.66, "Si10": 2.347}, "bond_angles_degrees": [103.6, 107.0, 109.3, 110.1, 111.4, 115.0], "iao_charge": 1.45, "iao_charge_in_the_clean_stack": 1.08}, {"atom": "Si15", "bonds_angstrom": {"O161": 1.641, "Si7": 2.325, "Si23": 2.334, "Si20": 2.376}, "bond_angles_degrees": [98.6, 99.5, 109.3, 111.3, 111.4, 125.3], "iao_charge": 0.56, "iao_charge_in_the_clean_stack": -0.1}, {"atom": "O155", "bonds_angstrom": {"P209": 1.636, "Si4": 1.66}, "bond_angles_degrees": [125.1], "iao_charge": -0.87, "iao_charge_in_the_clean_stack": -0.91}], "new_bonds_angstrom": {"Si4–O155": 1.66, "Si15–O161": 1.64, "O155–P209": 1.64, "O170–P209": 1.61, "O202–P209": 1.63}, "broken_bonds_angstrom": {"Si4–Si15": 3.1, "Si5–O155": 4.35}, "largest_move_of_a_host_atom_angstrom": {"within 5 Å": 3.04, "beyond": 0.12}, "hirshfeld_spins": {"Si5": 0.48, "P209": 0.1}, "hyperfine_couplings_MHz": [{"atom": "P209", "isotope": "P-31", "isotropic": 988.0, "principal_values": [957.6, 966.1, 1040.3]}, {"atom": "Si5", "isotope": "Si-29", "isotropic": -636.8, "principal_values": [-753.6, -581.3, -575.5]}, {"atom": "O184", "isotope": "O-17", "isotropic": -51.9, "principal_values": [-65.7, -45.5, -44.6]}, {"atom": "Si13", "isotope": "Si-29", "isotropic": -31.2, "principal_values": [-43.5, -25.6, -24.4]}], "localised_orbitals": [{"eV": 0.32, "spin": "up", "filling": 1.0, "share_on_the_near_atoms": 0.56, "largest_shares": {"Si5": 0.39, "P209": 0.1, "Si13": 0.07, "Si14": 0.06}}], "included_correction_for_periodic_images_eV": 0.0, "near_atoms_angstrom": {"P209": [0.0, 0.0, 0.0], "O170": [0.6, -0.94, -1.16], "O202": [-0.53, 1.3, -0.84], "O155": [-1.45, -0.68, 0.34], "Si4": [-1.86, -1.39, 1.78], "Si133": [-1.42, 2.63, -0.54], "O161": [-0.45, -1.93, 2.34], "Si140": [0.71, -1.53, -2.69], "Si5": [1.71, 1.64, 2.23], "O187": [-1.58, 2.92, 1.04], "O163": [1.08, -0.25, -3.62], "O143": [-0.69, -2.31, -2.95], "O178": [-2.88, 2.4, -1.21], "O205": [-2.87, -2.63, 1.5], "O185": [3.92, -1.33, 0.65], "O181": [-0.74, 3.97, -1.15], "O151": [-2.84, -2.7, -1.53], "O184": [2.85, 2.75, 1.76], "Si10": [-2.72, 0.08, 3.4], "Si14": [2.75, -0.04, 3.52], "Si15": [0.29, -2.79, 3.53], "Si13": [0.17, 2.81, 3.55], "Si7": [2.09, -3.6, 2.3], "Si23": [1.42, -1.33, 4.95], "Si20": [-1.26, -4.13, 4.73]}}, "change of HSE06's formation energy in a cell of twice the area, eV": 0.13, "higher_forms_without_the_electronic_search": {"r²SCAN": [{"eV_higher": 0.34, "net_spin_moment_mu_B": 1, "new_bonds_angstrom": {"Si15–O161": 1.65, "O155–P209": 1.61, "O170–P209": 1.62, "O202–P209": 1.64}, "broken_bonds_angstrom": {"Si4–Si15": 3.1}}, {"eV_higher": 0.44, "net_spin_moment_mu_B": 1, "new_bonds_angstrom": {"Si5–O202": 1.66, "O155–P209": 1.61, "O161–P209": 1.65, "O170–P209": 1.61}, "broken_bonds_angstrom": {"Si5–Si14": 3.55}}, {"eV_higher": 0.74, "net_spin_moment_mu_B": 1, "new_bonds_angstrom": {"O155–P209": 1.59, "O161–P209": 1.59, "O170–P209": 1.7, "O202–P209": 1.7}}]}}, {"charge": "−1", "formation_energy_eV": {"HSE06": 5.76, "HISS": 6.36, "r²SCAN": 5.54}, "in_HSE06": {"net_spin_moment_mu_B": 0, "atoms": [{"atom": "P209", "bonds_angstrom": {"O170": 1.625, "O202": 1.641, "O155": 1.647}, "bond_angles_degrees": [97.4, 100.4, 103.6], "iao_charge": 1.31}, {"atom": "Si4", "bonds_angstrom": {"O161": 1.607, "O205": 1.617, "O155": 1.658, "Si10": 2.348}, "bond_angles_degrees": [105.3, 106.8, 107.2, 109.5, 111.4, 116.3], "iao_charge": 1.44, "iao_charge_in_the_clean_stack": 1.08}, {"atom": "Si15", "bonds_angstrom": {"O161": 1.64, "Si7": 2.326, "Si23": 2.342, "Si20": 2.378}, "bond_angles_degrees": [98.1, 98.9, 109.9, 110.0, 113.3, 125.1], "iao_charge": 0.56, "iao_charge_in_the_clean_stack": -0.1}, {"atom": "Si5", "bonds_angstrom": {"O184": 1.679, "Si13": 2.438, "Si14": 2.464}, "bond_angles_degrees": [93.0, 98.6, 103.1], "iao_charge": 0.25, "iao_charge_in_the_clean_stack": 1.07}, {"atom": "O155", "bonds_angstrom": {"P209": 1.647, "Si4": 1.658}, "bond_angles_degrees": [119.0], "iao_charge": -0.88, "iao_charge_in_the_clean_stack": -0.91}], "new_bonds_angstrom": {"Si4–O155": 1.66, "Si15–O161": 1.64, "O155–P209": 1.65, "O170–P209": 1.63, "O202–P209": 1.64}, "broken_bonds_angstrom": {"Si4–Si15": 3.11, "Si5–O155": 4.39}, "largest_move_of_a_host_atom_angstrom": {"within 5 Å": 3.17, "beyond": 0.2}, "localised_orbitals": [{"eV": 1.01, "spin": "both", "filling": 1.0, "share_on_the_near_atoms": 0.54, "largest_shares": {"Si5": 0.38, "Si13": 0.09, "P209": 0.09, "Si14": 0.07}}], "included_correction_for_periodic_images_eV": 0.02, "near_atoms_angstrom": {"P209": [-0.08, -0.07, 0.04], "O202": [-0.6, 1.24, -0.81], "O170": [0.56, -0.96, -1.16], "O155": [-1.55, -0.75, 0.3], "Si4": [-1.89, -1.4, 1.79], "Si133": [-1.44, 2.6, -0.51], "Si5": [1.75, 1.73, 1.79], "O161": [-0.48, -1.97, 2.33], "Si140": [0.7, -1.55, -2.67], "O187": [-1.62, 2.92, 1.06], "O163": [1.08, -0.28, -3.61], "O143": [-0.69, -2.35, -2.97], "O178": [-2.9, 2.4, -1.19], "O181": [-0.74, 3.93, -1.14], "O185": [3.93, -1.35, 0.66], "O205": [-2.91, -2.63, 1.55], "O151": [-2.85, -2.73, -1.54], "Si14": [2.65, 0.08, 3.39], "Si10": [-2.71, 0.09, 3.41], "Si13": [0.27, 2.73, 3.46], "O184": [2.93, 2.92, 1.76], "Si15": [0.29, -2.78, 3.53], "Si7": [2.1, -3.58, 2.32], "Si23": [1.44, -1.27, 4.9], "Si20": [-1.27, -4.13, 4.73]}}, "change of HSE06's formation energy in a cell of twice the area, eV": 0.17, "higher_forms_without_the_electronic_search": {"HSE06": [{"eV_higher": 0.05, "net_spin_moment_mu_B": 0, "new_bonds_angstrom": {"Si5–O202": 1.68, "O155–P209": 1.59, "O161–P209": 1.64, "O170–P209": 1.61}, "broken_bonds_angstrom": {"Si5–Si14": 3.21}}], "r²SCAN": [{"eV_higher": 0.06, "net_spin_moment_mu_B": 0, "new_bonds_angstrom": {"Si5–O202": 1.68, "O155–P209": 1.6, "O161–P209": 1.65, "O170–P209": 1.61}, "broken_bonds_angstrom": {"Si5–Si14": 3.24}}, {"eV_higher": 0.15, "net_spin_moment_mu_B": 0, "new_bonds_angstrom": {"Si5–O202": 1.7, "O155–P209": 1.64, "O161–P209": 1.62, "O170–P209": 1.64}, "broken_bonds_angstrom": {"Si5–Si14": 3.05}}, {"eV_higher": 0.37, "net_spin_moment_mu_B": 0, "new_bonds_angstrom": {"O155–P209": 1.65, "O161–P209": 1.65, "O170–P209": 1.77, "O202–P209": 2.1}}, {"eV_higher": 0.43, "net_spin_moment_mu_B": 0, "new_bonds_angstrom": {"O155–P209": 1.62, "O161–P209": 1.64, "O170–P209": 1.59}}, {"eV_higher": 0.5, "net_spin_moment_mu_B": 0, "new_bonds_angstrom": {"Si15–O161": 1.63, "O155–P209": 1.62, "O170–P209": 1.64, "O202–P209": 1.65}, "broken_bonds_angstrom": {"Si4–Si15": 3.15}}]}}], "to_add_to_HSE06's_formation_energies_eV": {"with Si from amorphous SiO₂ that is in equilibrium with the element O": -8.58}, "agreement_of_the_functionals": {"formation_energies_of_one_sign": "3 of 3"}, "run_times": ["r²SCAN relaxation in our DFT code (208 atoms): 37 s on 16 vCPUs (AMD EPYC).", "search of the defect's forms with the learned potential PET-MAD, 2 runs (208 atoms): 133 to 272 s each on 16 vCPUs (Intel Xeon).", "r²SCAN single point with a search for lower states in our DFT code (208 atoms): 67 s on 16 vCPUs (AMD EPYC).", "r²SCAN rough single points on the proposed forms in our DFT code, 4 runs (208 atoms): 82 to 223 s each on 16 vCPUs (AMD EPYC 9755, Intel Xeon, Intel Xeon 6975P-C).", "r²SCAN relaxation in our DFT code, 27 runs (208 atoms): 10 to 23 s each on one H100.", "relaxations with a learned potential, and not DFT, 6 runs (208 atoms): 8 to 13 s each on one shared H100.", "r²SCAN single point with a search for lower states in our DFT code, 5 runs (208 atoms): 10 to 13 s each on one H100.", "HSE06 relaxation in our DFT code, 2 runs (208 to 416 atoms): 17 to 32 s each on one H200.", "HSE06 single point with a search for lower states in our DFT code (208 atoms): 27 s on one H200.", "HSE06 relaxation in our DFT code, 7 runs (208 to 416 atoms): 13 to 51 s each on one H100.", "HSE06 single point with a search for lower states in our DFT code, 5 runs (208 atoms): 27 to 30 s each on one H100.", "HISS single point with a search for lower states in our DFT code, 3 runs (208 atoms): 40 to 41 s each on one H100.", "HISS single point with a search for lower states in our DFT code (208 atoms): 50 s on one H200.", "TASK single point with a search for lower states in our DFT code, 3 runs (208 atoms): 10 to 12 s each on one H100.", "TASK single point with a search for lower states in our DFT code (208 atoms): 72 s on 16 vCPUs (AMD EPYC)."]}